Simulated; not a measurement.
{"formula": "HfTeSe", "space_group": "P3m1", "property": "one free layer's structure and bands, and the energy to peel it off the crystal", "method": {"name": "r²SCAN+rVV10, with HSE06 for the gap that is marked so", "program": "dft", "known_error": "In our tests its exfoliation energies lay within the wide scatter of measurements for three crystals and 35% under the one measurement for a fourth, the gaps of 11 monolayers were on average a fifth narrower than tunnelling spectra give on a substrate (which itself narrows them), and the ionisation energies of three dichalcogenides were within 0.15 eV of the usual values on a substrate, so that with the narrow gaps their affinities came out 0.4 to 0.6 eV too large, while wide-gap BN's ionisation energy was 1.5 eV too small. Those tests were all without HSE06."}, "notes": ["The layer is polar, so its ionisation energies and affinities are for its lower face and then its upper one, by the heights in its structure.", "The layer's other figures leave out spin–orbit coupling.", "The shortest contact between the crystal's layers is Te–Se.", "The layer was relaxed with about 14 Å of vacuum between its images, keeping its symmetry, and wasn't tested for distortions or unstable vibrations. Its cell is converged to about 0.3% by its stress, with any steps made between relaxations in fixed cells.", "The space group and the ground state are the bulk crystal's, as are the sizes of the errors in the later notes, though their warnings about the method hold for the layer too."], "caution": "Some of these results are doubtful; see the notes after them.", "values": {"exfoliation_energy_meV_per_Å2": 19.0, "exfoliation_energy_meV_per_atom": 82, "layer_band_gap_eV": 0.2, "layer_gap_is_direct": false, "layer_least_direct_gap_eV": 0.97, "layer_valence_top_at": "Γ", "layer_conduction_bottom_at": "M", "layer_band_gap_hse06_eV": 0.46, "layer_band_gap_with_spin_orbit_eV": 0.0, "layer_ionisation_energy_eV": [4.93, 4.96], "layer_electron_affinity_eV": [4.74, 4.76], "layer_step_in_vacuum_level_eV": 0.03, "layer_magnetic_order": "none", "layer_thickness_between_outermost_nuclei_Å": 3.29, "layer_strain_when_freed_percent": 0.0, "layer_spacing_in_the_crystal_Å": 6.51, "shortest_contact_between_layers_Å": 3.92}, "structure": {"free_layer": {"layer_group_in_its_standard_setting": "p3m1", "cell": {"a": 3.865, "b": 3.865, "gamma": 120.0}, "columns": ["element", "x", "y", "height_Å"], "atoms": [["Hf", 0.0, 0.0, -0.185], ["Te", 0.6667, 0.3333, 1.644], ["Se", 0.3333, 0.6667, -1.644]], "relaxed_in": "r²SCAN+rVV10"}, "bulk_crystal": {"cell": {"a": 3.865, "c": 6.508}, "sites": [["Hf", "1a", 0, 0, 0], ["Te", "1b", "1/3", "2/3", 0.2807], ["Se", "1c", "2/3", "1/3", 0.775]], "relaxed_in": "r²SCAN+rVV10", "starting_structure": "a calculated one from the Materials Project"}}, "ground_state": {"method": "r²SCAN+rVV10", "program": "dft", "energy_above_hull_meV_per_atom": 8, "magnetic_order": "none"}, "notes_on_the_results": {"notes": ["Where the edges lie is less sure than the gap, since other valleys may come close.", "In HSE06, by the DFT code, at the same positions and without spin–orbit coupling or a dipole correction, the layer's gap is 0.46 eV, indirect by 0.89 eV. The crystal's gap in HSE06 is 0.30 eV.", "In the DFT code's r²SCAN+rVV10, with no dipole correction, the layer's gap is none, or under 0.05 eV, with spin–orbit coupling and 0.20 eV without. The coupling may have inverted the bands, which wasn't tested.", "The remaining notes are on the crystal's structure and ground state.", "The ground state's bands, in r²SCAN+rVV10, touch or overlap only slightly, and that functional can close a real gap.", "Spin–orbit coupling takes the ground state's density of states at the Fermi level from 0.03 to 0.10 per eV per atom."]}, "run_times": {"this_property": ["r²SCAN+rVV10 single point, 9 runs (3 atoms): from 7 s (64 k-points, cell with vacuum) to 48 s (1,960 k-points) on 4 vCPUs (AMD EPYC), summing to 3.1 min.", "r²SCAN+rVV10 single point (3 atoms, 1,960 k-points): 27 s on 16 vCPUs (AMD EPYC).", "r²SCAN+rVV10 relaxation in a fixed cell, 2 runs (3 atoms, 196 k-points, cell with vacuum): 14 s (4 steps) and 16 s (5 steps) on 4 vCPUs (AMD EPYC).", "r²SCAN+rVV10 single point with band energies, 4 runs (3 atoms, 64 k-points, cell with vacuum): from 10 s (bands at 30 k-points) to 13 s (bands at 95 k-points) on 4 vCPUs (AMD EPYC), summing to 45 s.", "HSE06 single point with band energies, 2 runs (3 atoms): 14 s (196 k-points, bands at 1 k-point) and 30 s (98 k-points, bands at 2 k-points, cell with vacuum) on 16 vCPUs (AMD EPYC).", "r²SCAN+rVV10+SOC single point with band energies (3 atoms, 98 k-points, bands at 10 k-points, cell with vacuum): 19 s on 4 vCPUs (AMD EPYC).", "Together these used 38 vCPU-minutes."]}}